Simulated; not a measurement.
{"formula": "Ce2W2N5H", "space_group": "Amm2", "property": "orbital make-up of the electronic states", "method": {"name": "r²SCAN, with Löwdin's projections of the states", "program": "our DFT code", "known_error": "In our tests on 61 crystals, our DFT code and VASP agreed within 0.05 eV on a centre and 1 point on a share nine times in ten, but another choice of orbitals often changes a share by 10 to 60% of itself, and typically moves a centre by 0.1 eV, or by 0.3 for an early metal's d and 0.7 for a metal's p."}, "notes": ["Our DFT code projects the states on free atoms' orbitals, made orthogonal by Löwdin's method, and our own script averages over energy, so counts and shares are approximate.", "A shell's centre is the mean energy of the middle 80% of its filled states, over all its element's atoms, and its marks are the means around their 10% and 90% points. Its count includes its share of the bonds, so a formally empty shell has one too.", "What a shell has below the lowest energy that is counted, as in the 2s bands of N, O and F, is left out, so its count can be short.", "Energies are from the Fermi level, and states are counted down to −12 eV. A shell may have gaps between its marks, so its centre is a mean and needn't be a level. Weight in a distant band can pull a mark far out, and the centre too.", "Densities of states are of both spins, and are converged to about 5%, except beside narrow peaks and in dips. Those at the Fermi level are averaged over about 0.1 eV, so beside a steep edge they take in its tail.", "The rest of the states lies in shells that aren't named, such as most elements' outer s, or in no orbital, as between the atoms. Most metals' empty p shells aren't projected on, so their neighbours' counts and shares take in part of that weight.", "The d shell of Ce is wide enough to take in part of the neighbours' states, so its weight in the filled states and at the Fermi level can be too high.", "These states are calculated without spin–orbit coupling, which would split Ce 4f and W 5d.", "The remaining notes are on the crystal's structure and ground state.", "r²SCAN leaves the 4f electron of trivalent Ce at the Fermi level, which can make an insulator a metal. A partly filled 4f shell has several states in r²SCAN, and a calculation can end in one that is up to 0.1 eV per atom above the lowest.", "r²SCAN can give a metal moments that are too large, or that the real one lacks, and can choose the wrong order."], "caution": "The crystal's structure or ground state is in some doubt; see the notes after the results.", "structure": {"cell": {"a": 3.994, "b": 7.571, "c": 7.984}, "sites": [["Ce", "2a", 0, 0, 0], ["Ce", "2a", 0, 0, 0.483], ["W", "4e", 0.5, 0.2491, 0.7385], ["N", "2b", 0.5, 0, 0.2023], ["N", "4d", 0, 0.2228, 0.7421], ["N", "4e", 0.5, 0.2111, 0.4917], ["H", "2b", 0.5, 0, 0.8149]], "relaxed_in": "r²SCAN", "starting_structure": "a calculated one, made by putting other elements into a structure from the Materials Project or the Crystallography Open Database and relaxing it with the learned potential PET-OMat"}, "values": {"filled_shells": {"Ce 5d": {"electrons_per_atom": 1.4, "centre_eV": -4.53, "lower_mark_eV": -6.8, "upper_mark_eV": -1.6}, "Ce 4f": {"electrons_per_atom": 1.2, "centre_eV": -0.66, "lower_mark_eV": -3.5, "upper_mark_eV": 0.0}, "W 5d": {"electrons_per_atom": 3.8, "centre_eV": -4.81, "lower_mark_eV": -7.1, "upper_mark_eV": -0.6}, "N 2p": {"electrons_per_atom": 4.0, "centre_eV": -4.41, "lower_mark_eV": -6.8, "upper_mark_eV": -2.1}, "H 1s": {"electrons_per_atom": 1.2, "centre_eV": -6.12, "lower_mark_eV": -8.0, "upper_mark_eV": -2.9}}, "states_at_the_fermi_level_per_eV_per_atom": 0.62, "mean_states_per_eV_per_atom_in_ranges_from_the_fermi_level": {"−1.5 to 0 eV": 0.26, "−0.3 to 0 eV": 0.73, "0 to 0.3 eV": 0.41, "0 to 1.5 eV": 1.15}, "shares_at_the_fermi_level_percent": {"Ce 4f": 69, "W 5d": 17, "N 2p": 8, "Ce 5d": 4, "the rest": 1}, "states_at_the_fermi_level_per_eV_per_atom_of_its_element": {"Ce 5d": 0.13, "Ce 4f": 2.11, "W 5d": 0.54, "N 2p": 0.1, "H 1s": 0.011}}, "ground_state": {"method": "r²SCAN", "program": "our DFT code", "energy_above_hull_meV_per_atom": 0, "magnetic_order": "ferromagnetic", "kind_of_order_is_decided_in_this_method": false}, "notes_on_the_results": {"notes": ["Within 1.5 eV of the Fermi level the density of states, per eV and atom and averaged over about 0.1 eV, is highest (2.72) at the upper end of that range. Within 1.5 eV of the Fermi level it is lowest (0.010) at −1.35 eV.", "The remaining notes are on the crystal's structure and ground state.", "The magnetic order is undecided, since an order that lay near or below parallel spins in rougher runs has no final run on this structure.", "A distortion to a lower symmetry strains the crystal by up to 0.3% and shifts atoms by up to 0.08 Å, which is averaged out in the structure that is given."]}, "run_times": {"this_property": ["Our DFT code, r²SCAN single point with density of states (20 atoms, 252 k-points, 1,224-point k-mesh for the density of states, spin-polarised): 23 min on 16 vCPUs (Intel Xeon)."]}}